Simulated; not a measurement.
{"fragment": "Al(CH3CH(CH2)CH3)2Cp", "formula": "AlC13H23", "abbreviations": {"CH3CH(CH2)CH3": "isobutyl, C4H9", "Cp": "cyclopentadienyl, C5H5"}, "face": "Al₃Ti(110)", "about": "Part of a network of reactions for the thermal atomic layer deposition of Al3Ti on itself. The slab was cut from the crystal at rev-vdW-DF2's lattice (a = 3.833, c = 8.610 Å), and is 8.1 Å thick, with its lowest 57% of atoms held and Al outermost. In rev-vdW-DF2 it had the lowest surface energy of 23 endings of 9 low-index faces that aren't polar, each in its smallest cell, at chemical potentials midway between those of the film's equilibria with its two neighbouring solids. In rev-vdW-DF2's tests of this slab with Cl, CO and an adatom, a finer k-mesh than the energies' moved an energy of adsorption by up to 0.03 eV (1.9%), a wider cell (where the site was the same) by 0.007 eV (0.5%), and more held layers by 0.07 eV (4.5%), where the percentages are of those energies' mean size.", "method": "Plane-wave PAW DFT. rev-vdW-DF2 made the structures and vibrations, from starts that learned potentials proposed, and r²SCAN+rVV10, optB88-vdW and RPBE are single points on those structures. optB88-vdW is close kin to rev-vdW-DF2, so their agreement shows little, and RPBE has no dispersion, so it binds large fragments too weakly. A star marks what is adsorbed. Each fragment is alone in its cell on a clean face, where a film that grows is crowded and rough. Energies are electronic, with no zero-point energy unless they say so. The slab is Al88Ti24, with its lowest 64 atoms held, in a cell of 1.87 nm² by 30 Å, with a dipole correction. Its k-mesh is 2×2 shifted for structures and 2×2 shifted for energies, which are extrapolated from a Gaussian smearing of 0.2 eV. Each energy had a search for lower electronic states. rev-vdW-DF2's also tested for a magnet, and the other methods have spin only where it found one. Free molecules and solids were relaxed in rev-vdW-DF2 too, in cells and meshes of their own, and each method has one cutoff for them and the slab. Atoms count as bonded within 1.22 times the sum of their covalent radii plus 0.1 Å, and hollows of different stacking aren't told apart. Wavenumbers are with the slab held still, so by the reduced mass the stretch of a bond to one of its atoms is too low, by up to about half where that atom is much the lighter.", "search": "The learned potential PET-MAD relaxed 112 starts, which were made by docking it at random sites. It then tried 96 changes to the lowest. Another learned potential relaxed 144 more starts. DFT relaxed 4 of the proposed structures.", "known_errors": ["Against 9 binding energies of H, O and small molecules on Ru, Rh and Ir, derived from measurements, the mean absolute error was 0.33 eV (29% of the mean size) in rev-vdW-DF2, 0.49 (43%) in r²SCAN+rVV10, 0.33 (29%) in optB88-vdW and 0.29 (25%) in RPBE. In rev-vdW-DF2, all of them were too strong. RPBE's error is mostly that of NH₃ and two alkanes, which it binds too weakly or not at all. In rev-vdW-DF2, 7 differences between them of over 0.2 eV (0.61 on average) were 25% off, and 100% had the right sign. So rev-vdW-DF2 missed our pass mark (0.2 eV and 25%, with differences under 50% off and 85% right in sign). Trends between faces are barely tested. No measured case had a halogen, a precursor or a large ligand, or was on Mo or a compound.", "In all 26 whole reactions that were checked against tabulated enthalpies (of metal halides, carbonyls and RuO₄), all four methods put the way from the gaseous precursor to the film too far uphill, by a mean 1.6 to 1.9 eV a molecule (47% to 57% of the mean size). Their spread doesn't show this error, and how it's shared among the steps is unknown.", "A random 75 early fragments were searched again, about three times as hard and from another seed. In rev-vdW-DF2 that found a state over 0.1 eV lower (3% of a mean formation energy) in 6 of them, by at most 0.8 eV. The larger ones among them had had about 50 to 65 starts on PET-MAD, where later ones have 112."], "first_starts_that_became_something_else_on_PET-MAD": {"Al(CH3CH(CH2)CH3)(Cp)* + CH3CH(CH2)CH3*": 8, "Al(CH3CH(CH3)CH2CHCHCHCHCH)(CH3CH(CH2)CH3)*": 2, "Al(cyclo[CCHCHCHCH])(CH3CH(CH2)CH3)2* + H*": 1, "Al(Cp)* + 2 CH3CH(CH2)CH3*": 1}, "adsorption_energy_eV": {"reaction": "Al(CH3CH(CH2)CH3)2Cp(g) → Al(CH3CH(CH2)CH3)2(Cp)*", "rev-vdW-DF2": -0.87, "r²SCAN+rVV10": -0.84, "optB88-vdW": -1.0, "RPBE": 0.34, "range": "1.34 eV, 176% of their mean size (0.16 eV without RPBE)", "signs": "differ, but only by RPBE's"}, "formation_energy_eV": {"reaction": "Al(solid) + 13 CH4(g) → Al(CH3CH(CH2)CH3)2(Cp)* + 14.5 H2(g)", "rev-vdW-DF2": 10.02, "r²SCAN+rVV10": 11.42, "optB88-vdW": 9.66, "RPBE": 13.19, "range": "3.53 eV, 32% of their mean size (1.76 eV without RPBE)", "signs": "agree"}, "desorption": {"about": "Whole, by detailed balance with an ideal gas, assuming that every collision sticks with no barrier, on 15 sites a nm². It may react sooner. The adsorbate's atoms vibrate harmonically on a rigid slab, with imaginary modes and those under 50 cm⁻¹ raised to that, which understates the entropy of what is loosely bound.", "°C": [200, 300, 400], "rev-vdW-DF2_zero_point_change_on_adsorbing_eV": 0.01, "free_energy_of_adsorption_at_10_Pa_eV": {"rev-vdW-DF2": [0.58, 0.87, 1.16], "r²SCAN+rVV10": [0.6, 0.9, 1.18], "optB88-vdW": [0.45, 0.74, 1.03]}, "log10_rate_constant_per_s": {"rev-vdW-DF2": [9.9, 11.4, 12.3], "r²SCAN+rVV10": [10.2, 11.6, 12.5], "optB88-vdW": [8.5, 10.2, 11.4], "range": [1.7, 1.4, 1.1]}, "unbound_at_this_structure_or_too_weakly_bound_for_a_rate_in": ["RPBE"]}, "in_rev-vdW-DF2": {"bonded": "no bond to the slab", "bonds_to_the_slab_Å": "none, and the nearest contact is 2.77 Å", "own_bonds_Å": {"Al1–C2": 1.97, "C2–C5": 1.54, "C5–C7": 1.53, "C5–C11": 1.53, "Al1–C15": 1.97, "C15–C18": 1.54, "C18–C20": 1.53, "C18–C24": 1.53, "Al1–C28": 2.25, "Al1–C30": 2.13, "C28–C30": 1.45, "C30–C32": 1.43, "C32–C34": 1.41, "C28–C36": 1.42, "C34–C36": 1.41}, "bader_charge_e": -0.09, "bader_charges_e": {"Al1": 2.19, "C2": -0.69, "C5": 0.09, "C7": 0.02, "C11": 0.02, "C15": -0.69, "C18": 0.08, "C20": 0.01, "C24": 0.02, "C28": -0.34, "C30": -0.42, "C32": -0.14, "C34": -0.07, "C36": -0.11}, "work_function_eV": {"clean": 4.31, "with_it": 3.7}, "largest_move_of_a_slab_atom_Å": 0.04, "wavenumbers_cm-1": "2 22 32 38 45 50 53 55 72 83 100 104 123 132 157 191 206 215 239 254 267 279 314 348 366 373 380 418 480 539 577 597 629 639 695 754 766 780 788 804 820 823 841 884 897 899 931 937 941 943 982 994 999 1002 1012 1049 1052 1054 1099 1144 1160 1160 1164 1181 1184 1237 1294 1296 1300 1318 1326 1342 1347 1352 1365 1369 1387 1394 1412 1425 1427 1428 1433 1440 1445 1446 1448 1456 2796 2880 2881 2905 2910 2912 2919 2924 2930 2966 2968 2975 2982 2986 2987 2992 3003 3006 3068 3086 3113 3122 3134", "structure_Å": "Al1 0.00 0.00 4.69; C2 0.26 1.32 6.13; H3 1.02 0.90 6.82; H4 0.70 2.23 5.71; C5 -1.01 1.68 6.94; H6 -0.72 2.42 7.71; C7 -1.58 0.46 7.68; H8 -2.42 0.75 8.32; H9 -1.95 -0.29 6.97; H10 -0.82 -0.02 8.31; C11 -2.07 2.32 6.06; H12 -2.95 2.64 6.65; H13 -1.68 3.19 5.52; H14 -2.44 1.60 5.30; C15 -0.25 -1.95 4.86; H16 0.77 -2.38 4.88; H17 -0.69 -2.20 5.85; C18 -1.07 -2.64 3.76; H19 -0.68 -2.31 2.77; C20 -2.55 -2.24 3.83; H21 -3.13 -2.69 3.01; H22 -2.99 -2.58 4.78; H23 -2.69 -1.15 3.77; C24 -0.93 -4.17 3.80; H25 -1.50 -4.64 2.98; H26 0.12 -4.47 3.70; H27 -1.31 -4.56 4.76; C28 1.03 0.29 2.71; H29 1.45 -0.71 2.54; C30 -0.38 0.63 2.70; H31 -1.16 -0.03 2.32; C32 -0.46 2.06 2.75; H33 -1.38 2.63 2.82; C34 0.85 2.58 2.87; H35 1.11 3.63 2.99; C36 1.76 1.50 2.85; H37 2.84 1.58 2.96"}, "run_times": ["a search for a fragment's poses with the learned potential PET-MAD (149 atoms): 2,159 s on 16 vCPUs (Intel Xeon).", "relaxations with a learned potential, and not DFT (149 atoms): 37 s on one shared H100.", "rev-vdW-DF2 relaxation of a slab, 5 runs (112 to 149 atoms): 39 to 945 s each on 16 vCPUs (AMD EPYC, Intel Xeon).", "rev-vdW-DF2 single point on a slab, with a search for lower electronic states, 3 runs (112 to 149 atoms): 28 to 354 s each on 16 vCPUs (AMD EPYC).", "r²SCAN+rVV10 single point on a slab, with a search for lower electronic states, 2 runs (112 to 149 atoms): 76 to 121 s each on 16 vCPUs (AMD EPYC).", "optB88-vdW single point on a slab, with a search for lower electronic states, 2 runs (112 to 149 atoms): 32 to 42 s each on 16 vCPUs (AMD EPYC).", "RPBE single point on a slab, with a search for lower electronic states, 2 runs (112 to 149 atoms): 31 s each on 16 vCPUs (AMD EPYC).", "rev-vdW-DF2 force constants of an adsorbate by finite differences in the DFT code, 7 runs (149 atoms): 648 to 2,208 s each on 16 vCPUs (AMD EPYC, Intel Xeon)."]}